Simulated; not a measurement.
{"formula": "MnPd5Sn", "space_group": "P4/mmm", "property": "electric field gradients and quadrupole couplings", "method": {"name": "r²SCAN", "program": "our DFT code", "known_error": "In our tests on 74 crystals, none a known magnet or with a U, 83 quadrupole couplings lay typically 10% from the measured ones, but small ones can be far off, and in four salts with nearly degenerate d orbitals Fe's Mössbauer splittings were mostly 1.6 to 3 times too large."}, "notes": ["The gradients are for atoms at rest. Vzz is the tensor's principal value of largest size. A coupling is the size of eQVzz/h, for the isotope's tabulated quadrupole moment Q (Stone, IAEA, INDC(NDS)-0833, 2021). A site's number counts its element's sites in the structure's order.", "Spin–orbit coupling is left out, which can move the gradients at and beside Sn. In our tests it moved some heavy elements' by next to nothing, and Bi's in Bi₂Se₃ by over half.", "The gradients are those of the magnetic state, whose order, uneven filling of the orbitals or slight distortion can give a site a gradient or an asymmetry that the structure's symmetry forbids. Where it makes a site's atoms differ, the largest is given. An NQR line leaves out the hyperfine field of that order, which would split it.", "The remaining notes are on the crystal's structure and ground state.", "r²SCAN can give a metal moments that are too large, or that the real one lacks, and can choose the wrong order."], "caution": "Some of these results are doubtful; see the notes after them.", "structure": {"cell": {"a": 3.959, "c": 7.437}, "sites": [["Mn", "1a", 0, 0, 0], ["Pd", "1c", 0.5, 0.5, 0], ["Pd", "4i", 0, 0.5, 0.2595], ["Sn", "1d", 0.5, 0.5, 0.5]], "relaxed_in": "r²SCAN", "starting_structure": "a calculated one from the Alexandria database"}, "values": {"sites": {"Mn": {"Vzz_1e21_V_per_m2": -0.39, "asymmetry": 0.0, "Vzz_axis": "along c", "isotope": "55Mn", "quadrupole_coupling_size_MHz": 3.13, "highest_NQR_line_MHz": 0.938}, "Pd1": {"Vzz_1e21_V_per_m2": -6.35, "asymmetry": 0.0, "isotope": "105Pd", "quadrupole_coupling_size_MHz": 101, "highest_NQR_line_MHz": 30.4}, "Pd2": {"Vzz_1e21_V_per_m2": 4.57, "asymmetry": 0.64, "isotope": "105Pd", "quadrupole_coupling_size_MHz": 72.9, "highest_NQR_line_MHz": 20.5}, "Sn": {"Vzz_1e21_V_per_m2": -8.2, "asymmetry": 0.0}}}, "ground_state": {"method": "r²SCAN", "program": "our DFT code", "energy_above_hull_meV_per_atom": 78, "magnetic_order": "ferromagnetic"}, "notes_on_the_results": {"notes": ["By Löwdin's projections, Mn's d orbitals hold 5.41 electrons, and dxy + dx²−y² − (dxz + dyz)/2 − dz² is −0.01, with z along the axis of Vzz. These counts move charge from anions to cations, so they compare only between sites with like neighbours, and to about 0.03 electron. A positive imbalance makes Vzz more positive, but uneven p orbitals, which aren't counted, often outweigh it.", "The gradient at Pd1 and Pd2 is what is left of large parts that cancel. In our repeats of gradients over 0.3 × 10²¹ V/m² that passed our other checks, our DFT code's and VASP's sizes differed by over a quarter at 3 of 36 sites of Pd and 12 of 55 of Pt.", "At Pd1, Pd2 and Sn, a coarser mesh of k-points may change the gradient by up to a quarter, or by 0.04 × 10²¹ V/m² where it is small."]}, "run_times": {"this_property": ["Our DFT code, r²SCAN single point with electric field gradients, 2 runs (7 atoms, spin-polarised): 31 s (1,536 k-points) and 86 s (3,388 k-points) on 16 vCPUs (Intel Xeon).", "Our DFT code, r²SCAN single point (7 atoms, 784 k-points, spin-polarised): 3.0 min on 4 vCPUs (Intel Xeon).", "Together these used 43 vCPU-minutes."]}}